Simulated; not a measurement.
{"formula": "AgCu2TaSe4", "space_group": "P-42m", "property": "self-trapping of a carrier as a small polaron", "of": {"carrier": "electron"}, "method": {"name": "r²SCAN+rVV10 supercell at one k-point, searched from several distortions in PBEsol, with the carrier's self-interaction avoided by taking its energy from an orbital of the distorted, neutral cell and its forces from a run with a twentieth of it", "program": "VASP 6.6.1, with our DFT code for the permittivities", "known_error": "In 34 cases in oxides and halides, of which only three were free holes, it agreed with measurement on whether a carrier traps itself."}, "notes": ["A starting distortion around a single atom was calculated for Ta and Cu, and for no other element.", "The values leave out spin–orbit coupling.", "The remaining notes are on the crystal's structure and ground state.", "r²SCAN+rVV10 puts Cu's and Ag's filled d levels too high, so such a compound's gap is typically 0.6 to 1.1 eV too narrow, and can close."], "values": {"trapping_energy_eV": 0.0}, "structure": {"cell": {"a": 5.651, "c": 6.056}, "sites": [["Ag", "1a", 0, 0, 0], ["Cu", "2f", 0.5, 0, 0.5], ["Ta", "1c", 0, 0, 0.5], ["Se", "4n", 0.2555, 0.2555, 0.2748]], "relaxed_in": "r²SCAN+rVV10", "starting_structure": "a calculated one, made by putting other elements into a structure from the Materials Project or the Crystallography Open Database and relaxing it with the learned potential PET-OMat"}, "ground_state": {"method": "r²SCAN+rVV10", "program": "our DFT code", "energy_above_hull_meV_per_atom": 0, "magnetic_order": "none"}, "notes_on_the_results": {"notes": ["The supercell has 48 atoms, and its images lie 10.0 Å apart. In that cell, at one mean-value k-point, away from Γ, VASP relaxed two starting distortions with PBEsol, in which none bound the electron, and then the likeliest of them with r²SCAN+rVV10. In r²SCAN+rVV10, at that k-point, the undistorted cell's lowest empty orbital is 51% on Ta, 24% on Se, 19% on Cu and 6% on Ag, counting only what lies within spheres about the atoms, which would miss much of it if it is s-like.", "No self-trapped electron was found. From the likeliest starting structure it spread too far to count as localised in both functionals, even when the forces that it exerts on the atoms were artificially increased. So the trapping energy is given as 0. A large polaron, wider than the cell, isn't ruled out."]}, "run_times": {"this_property": ["Our DFT code, r²SCAN single point, 2 runs (8 atoms): 6 s (48 k-points) and 15 s (192 k-points) on 4 vCPUs (AMD EPYC).", "Our DFT code, r²SCAN single point with band energies, 2 runs (8 atoms, 48 k-points): 6 s (bands at 13 k-points) and 16 s (bands at 41 k-points) on 4 vCPUs (AMD EPYC).", "Our DFT code, r²SCAN DFPT Γ-point phonons, permittivity and Born charges with their ground state (8 atoms, 5×5×5 k-mesh, further k-points of its own for the field's response): 52 s on 16 vCPUs (Intel Xeon).", "pydefect, finite-size charge corrections: 2 s on 4 vCPUs (AMD EPYC)."]}}